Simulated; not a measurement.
{"formula": "Fr2K4Zn2O5", "space_group": "C2/m", "property": "spin–orbit splittings at the band edges", "method": {"name": "r²SCAN with spin–orbit coupling", "program": "dft", "known_error": "In our tests on 11 semiconductors with no atom heavier than tellurium, r²SCAN's split-off energies were typically 5% under the measured ones (in Carrier and Wei, arXiv:cond-mat/0403409), while its gaps are usually too narrow, and its spin splittings have had only one test against measurement (Sakano et al., arXiv:1205.3005)."}, "notes": ["The bands, and so the gap, were made self-consistent with spin–orbit coupling, with no atom moved.", "The crystal has an inversion, which with time reversal keeps every level twofold, so no band's spins are split.", "Coordinates of k are in the reciprocal axes of the conventional cell.", "The remaining notes are on the crystal's structure and ground state.", "Nearly all the compounds of Fr from which the hull is built are copies of like elements' compounds, so a missing competing phase is likelier than usual.", "The gap of an oxide of Zn, Cd, In or tetravalent Sn in r²SCAN is often half the real one."], "values": {"r²SCAN_gap_without_the_coupling_eV": 1.96, "r²SCAN_gap_with_the_coupling_eV": 1.96, "valence_top_at": "near k = (0.54, 0, −0.23)", "conduction_bottom_at": "Γ", "valence_spin_splitting_meV": 0, "valence_spin_splitting_coefficient_α_eV_Å": 0, "conduction_spin_splitting_meV": 0, "conduction_spin_splitting_coefficient_α_eV_Å": 0}, "structure": {"cell": {"a": 7.025, "b": 11.461, "c": 6.927, "beta": 89.5}, "sites": [["Fr", "4i", 0.3261, 0, 0.2963], ["K", "4g", 0, 0.2315, 0], ["K", "4h", 0, 0.2254, 0.5], ["Zn", "4i", 0.199, 0, 0.806], ["O", "2a", 0, 0, 0], ["O", "8j", 0.2123, 0.3534, 0.2707]], "relaxed_in": "r²SCAN", "starting_structure": "a guess, made by putting other elements into another crystal's structure, with its cell estimated from like compounds, by learned potentials and a fit to DFT's volumes"}, "ground_state": {"method": "r²SCAN", "program": "dft", "energy_above_hull_meV_per_atom": 0, "magnetic_order": "none"}, "notes_on_the_results": {"notes": ["Without the coupling, neither edge is a threefold level that lies clear of the other bands, so no split-off energy is given."]}, "run_times": {"this_property": ["r²SCAN+SOC single point with band energies (13 atoms, 32 k-points, with a search for the band edges over many further k-points): 5.7 min on 16 vCPUs (AMD EPYC)."]}}